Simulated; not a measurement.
{"formula": "Fe9(PO4)8", "space_group": "P-1", "property": "Bader charges", "method": {"name": "r²SCAN+U (U = 2.5 eV on Fe), with Bader's analysis of the density", "program": "our DFT code", "known_error": "In our tests on over 100 crystals, our DFT code's and VASP's mean charges of an element differed by 0.01 e in the median, and by about 0.3 e at most, in perchlorates, where our DFT code's match a calculation with all the electrons."}, "notes": ["Sites are numbered by element in the order of the structure's list, and are given only where an element's atoms differ by 0.05 e or more.", "A Bader charge is not an oxidation state: in a salt it's usually smaller, and in an alloy it also counts how the atoms share the space.", "Our own script averages the atoms' charges, and gives any maximum of the density on a bond between two like atoms of a non-metal or metalloid to those atoms.", "The remaining notes are on the crystal's structure and ground state.", "In our tests on oxides, the gap in r²SCAN with a U missed measured ones by 0.5 eV on average, and was about as often too wide as too narrow.", "r²SCAN+U can choose the wrong magnetic order, or give one to a crystal that really has none."], "caution": "The crystal's structure or ground state is in some doubt; see the notes after the results.", "values": {"mean_charges_e": {"Fe": 1.84, "P": 3.88, "O": -1.49}, "charges_of_unlike_sites_e": {"Fe1": 1.55, "Fe2": 1.55, "Fe3": 1.49, "Fe4": 1.99, "Fe5": 2.04, "Fe6": 1.96, "O1": -1.51, "O2": -1.47, "O3": -1.48, "O4": -1.5, "O5": -1.49, "O6": -1.5, "O7": -1.49, "O8": -1.53, "O9": -1.43, "O10": -1.51, "O11": -1.49, "O12": -1.48, "O13": -1.5, "O14": -1.5, "O15": -1.5, "O16": -1.42}, "mean_basin_volumes_Å3": {"Fe": 9.4, "P": 2.8, "O": 15.6}}, "structure": {"cell": {"a": 8.732, "b": 8.794, "c": 9.608, "alpha": 112.72, "beta": 104.91, "gamma": 98.99}, "sites": [["Fe", "1a", 0, 0, 0], ["Fe", "1e", 0.5, 0.5, 0], ["Fe", "1f", 0.5, 0, 0.5], ["Fe", "2i", 0.164, 0.7877, 0.5169], ["Fe", "2i", 0.2086, 0.3594, 0.4198], ["Fe", "2i", 0.3157, 0.7762, 0.0727], ["P", "2i", 0.1358, 0.5465, 0.6952], ["P", "2i", 0.1622, 0.949, 0.2635], ["P", "2i", 0.3132, 0.1087, 0.8866], ["P", "2i", 0.4287, 0.6223, 0.3438], ["O", "2i", 0.0096, 0.3855, 0.2846], ["O", "2i", 0.0732, 0.3494, 0.5749], ["O", "2i", 0.0952, 0.8124, 0.0841], ["O", "2i", 0.1193, 0.1132, 0.2675], ["O", "2i", 0.1026, 0.893, 0.3741], ["O", "2i", 0.2572, 0.5839, 0.8587], ["O", "2i", 0.2257, 0.6167, 0.6017], ["O", "2i", 0.2223, 0.0375, 0.9739], ["O", "2i", 0.2286, -0.0111, 0.7019], ["O", "2i", 0.3174, 0.2936, 0.9224], ["O", "2i", 0.3517, 0.975, 0.2992], ["O", "2i", 0.3416, 0.4472, 0.3215], ["O", "2i", 0.3607, 0.763, 0.4479], ["O", "2i", 0.3851, 0.3281, 0.5719], ["O", "2i", 0.3941, 0.633, 0.1808], ["O", "2i", 0.506, 0.9001, 0.0713]], "relaxed_in": "r²SCAN+U (U = 2.5 eV on Fe)", "starting_structure": "a calculated one from the Materials Project"}, "ground_state": {"method": "r²SCAN+U", "program": "our DFT code", "energy_above_hull_meV_per_atom": 78, "magnetic_order": "ferrimagnetic"}, "notes_on_the_results": {"notes": ["The basins leave out 4% of the cell, where the density is under 0.001 electrons per bohr³.", "The remaining notes are on the crystal's structure and ground state.", "The crystal's relaxation moved far from the starting structure."]}, "run_times": {"this_property": ["Our DFT code, r²SCAN+U single point with Bader charges (49 atoms, 96 k-points, spin-polarised): 17 min on 16 vCPUs (Intel Xeon)."]}}